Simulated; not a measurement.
{"formula": "BaMnGe2S6", "space_group": "C2/c", "property": "relaxed structure and formation energy", "method": {"name": "r²SCAN", "program": "dft", "known_error": "On compounds other than oxides and halides in our tests, it missed measured formation enthalpies by 0.06 eV per atom and volumes by 1.6% on average. Its competing phases and elements may have used any of our builds. Put on one zero, their energies agreed within 0.13 meV per atom in nine of ten, but about one magnetic run in fifty ended in another state."}, "notes": ["A learned potential took the relaxation's first steps, and DFT finished it. No distortion of lower symmetry was looked for, except any that an order of spins or orbitals brings, so the crystal may be unstable against one.", "The hull is built from a list of measured and predicted phases of these elements, in the same method. Most of those were relaxed by a learned potential and then loosely by DFT, which in a few left the potential's cell as it was.", "In our tests the cohesive energies of 22 transition metals missed by 0.4 eV per atom on average, and a compound carries its elements' errors in proportion.", "A label such as S1 counts that element's sites, in the structure's order.", "Our list of phases has no other structure of this formula, so none was compared.", "Its gap is called direct or indirect in the zone of the magnetic cell, which is twice as large as the crystal's primitive cell and folds its bands.", "r²SCAN can choose the wrong magnetic order, or give one to a crystal that really has none."], "caution": "Some of these results are doubtful; see the notes after them.", "structure": {"cell": {"a": 12.647, "b": 11.496, "c": 6.842, "beta": 108.01}, "sites": [["Ba", "4e", 0, 0.1956, 0.25], ["Mn", "4e", 0, 0.608, 0.25], ["Ge", "8f", 0.2174, 0.0929, 0.7749], ["S", "8f", 0.1026, 0.4297, 0.129], ["S", "8f", 0.1311, 0.0285, 0.0011], ["S", "8f", 0.1573, 0.2688, 0.6886]], "relaxed_in": "r²SCAN", "before_relaxation": {"source": "a calculated one from the Alexandria database", "space_group": "C2/c", "cell": {"a": 12.737, "b": 11.56, "c": 6.896, "beta": 108.18}, "sites": [["Ba", "4e", 0, 0.1965, 0.25], ["Mn", "4e", 0, 0.6092, 0.25], ["Ge", "8f", 0.2175, 0.0936, 0.7789], ["S", "8f", 0.1016, 0.4301, 0.1249], ["S", "8f", 0.1303, 0.0278, 0.0031], ["S", "8f", 0.1559, 0.2698, 0.6898]]}}, "values": {"formation_energy_eV_per_atom": -0.974, "energy_above_hull_meV_per_atom": 48, "cohesive_energy_eV_per_atom": 4.05, "band_gap_eV": 1.42, "gap_is_direct": false, "least_direct_gap_eV": 1.67, "density_g_per_cm3": 3.72, "volume_Å3_per_atom": 23.65, "magnetic_order": "antiferromagnetic", "kind_of_order_is_decided_in_this_method": true, "net_moment_μB_per_formula_unit": 0.0, "dimensions_of_bonding": 3, "is_polar": false, "nearest_neighbours_Å": {"Ge–S": 2.18, "Mn–S": 2.55, "Ba–S": 3.16}, "neighbours": {"Ba": "8 S at 3.16 to 3.33 Å", "Mn": "6 S (2 at 2.55, 2 at 2.58 and 2 at 2.69 Å) [MnS₆ octahedron, angles 73 to 113°]", "Ge": "4 S (2 at 2.18, 1 at 2.27 and 1 at 2.32 Å) [GeS₄ tetrahedron, angles 99 to 116°]", "S1": "1 Ge at 2.18 Å, 2 Mn at 2.55 and 2.69 Å and 1 Ba at 3.21 Å", "S2": "2 Ge at 2.27 and 2.32 Å (123° apart) and 2 Ba at 3.25 and 3.33 Å", "S3": "1 Ge at 2.18 Å, 1 Mn at 2.58 Å (Ge–S–Mn 133°) and 1 Ba at 3.16 Å"}, "shortest_distances_of_other_pairs_Å": {"Ba–Ge": 3.97}, "lowest_mixture_of_other_formulas": [{"formula": "BaMnGeS4", "space_group": "Fdd2", "share_of_atoms": 0.7, "formation_energy_eV_per_atom": -1.287, "structure_is_by_analogy": true}, {"formula": "GeS2", "space_group": "P2_1/c", "share_of_atoms": 0.3, "formation_energy_eV_per_atom": -0.402, "structure_is_from": "the Materials Project"}], "energy_above_that_mixture_meV_per_atom": 48}, "notes_on_the_results": {"notes": ["Through its 8 S, Ba shares edges with 2 Ba, 3 Mn and 4 Ge, and corners with 4 Ge. Through its 6 S, Mn shares edges with 3 Ba and 2 Mn, and corners with 6 Ge. Through its 4 S, Ge shares edges with 2 Ba, and corners with 2 Ba, 3 Mn and 2 Ge (Ge–S–Ge 123°).", "The formation energy is relative to bcc Ba, antiferromagnetic δ-Mn (lower in r²SCAN than its usual form), diamond Ge and orthorhombic S₈.", "Without a U, the gap in r²SCAN of a compound with moments on an open d shell can be several times too narrow."]}, "run_times": {"relaxation_and_ground_state": ["The learned potential PET-OMat, first guess at the structure, which DFT may not use (20 atoms): 9 s on 4 vCPUs (AMD EPYC).", "r²SCAN single point, 6 runs (20 atoms, 24 k-points, spin-polarised): from 19 s (light settings) to 27 s on 4 vCPUs (AMD EPYC), summing to 2.3 min.", "r²SCAN single point, 10 runs (spin-polarised): from 7 s (40 atoms, 12 k-points, light settings) to 50 s (40 atoms, 48 k-points) on 16 vCPUs (AMD EPYC), summing to 2.7 min.", "r²SCAN relaxation, 2 runs (spin-polarised): 22 s (20 atoms, 45 k-points, 6 steps) and 24 s (40 atoms, 12 k-points, 5 steps) on 16 vCPUs (AMD EPYC).", "r²SCAN single point with band energies, 3 runs (40 atoms, 48 k-points, spin-polarised): from 54 s (bands at 11 k-points) to 90 s (bands at 55 k-points) on 16 vCPUs (AMD EPYC), summing to 3.4 min.", "Together these used 2.0 vCPU-hours."]}}